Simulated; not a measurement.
{"formula": "CrGe2F6", "space_group": "C2/c", "property": "phonon spectrum", "method": {"name": "harmonic phonons by finite displacements in r²SCAN+U+rVV10", "program": "Our DFT code for the forces and phonopy 4.13 for the interpolation, with our own scripts for the force constants and sums", "known_error": "In our tests of r²SCAN, 11 of 136 crystals with a measured structure had an imaginary mode, and in 7 crystals whose lowest mode was at 20i to 73i cm⁻¹, VASP's lay within 9 cm⁻¹ of it."}, "notes": ["The force constants are from frozen waves at 6 distinct wavevectors, on a superlattice that is at least 11 Å across.", "The LO–TO splitting is from Born charges and ε∞ found by perturbation theory in our DFT code with PBEsol+U, on the crystal as relaxed in PBEsol+U, with a U of 2.8 eV on Cr, so the longitudinal modes and the highest frequency are less sure than the rest.", "The optical frequencies at Γ are without the shift of the longitudinal modes.", "The zone's boundary is listed only where a wave doubles the cell.", "The dispersion's lines are in the reciprocal axes of the conventional cell, and run from Γ up to the wave that doubles the primitive cell. A point with * is interpolated, which is least sure for the lowest branches, and can make a real mode imaginary. At ζ = 0 the longitudinal modes have their shift for that direction.", "A negative frequency is an imaginary one.", "Wavevectors q are in the reciprocal axes of the conventional cell. After ≡ comes the shortest equivalent one.", "The remaining notes are on the crystal's structure and ground state.", "In our tests on five chlorides and bromides, the gap in r²SCAN with a U was up to 1.5 eV too narrow. We have tested no fluoride, whose gap may be several eV too narrow.", "r²SCAN+U+rVV10 can choose the wrong magnetic order, or give one to a crystal that really has none."], "caution": "Some of these results are doubtful; see the notes after them.", "values": {"has_imaginary_modes": true, "most_imaginary_frequency_cm-1": -21, "most_imaginary_at": "q = (1, 0, 0) ≡ (0, 1, 0)", "highest_frequency_cm-1": 610, "optical_frequencies_at_gamma_cm-1": [41, 47, 59, 64, 65, 72, 84, 84, 95, 106, 122, 122, 133, 141, 141, 148, 148, 157, 162, 176, 184, 185, 199, 204, 222, 248, 255, 259, 277, 286, 286, 289, 297, 310, 313, 334, 348, 364, 364, 364, 418, 427, 436, 448, 453, 463, 468, 503, 507, 558, 569], "highest_longitudinal_frequency_at_gamma_cm-1": 610, "frequencies_at_zone_boundary_cm-1": {"q = (1, 0, 0) ≡ (0, 1, 0)": [-21, 27, 28, 35, 51, 55, 63, 68, 68, 80, 84, 103, 108, 113, 118, 139, 140, 144, 145, 158, 164, 168, 170, 171, 191, 201, 201, 226, 249, 251, 267, 283, 288, 292, 294, 298, 304, 311, 334, 348, 357, 364, 367, 425, 433, 436, 454, 468, 473, 477, 504, 509, 541, 606], "q = (1/2, 1/2, 1/2)": [23, 29, 36, 47, 55, 56, 65, 74, 75, 78, 92, 94, 100, 102, 125, 130, 130, 135, 141, 160, 167, 172, 174, 180, 208, 210, 232, 233, 255, 257, 269, 275, 281, 284, 285, 306, 307, 310, 346, 347, 364, 367, 375, 382, 433, 437, 446, 453, 481, 484, 526, 534, 545, 563], "q = (1/2, 1/2, 0)": [25, 27, 30, 43, 43, 46, 61, 67, 79, 81, 89, 103, 107, 110, 117, 137, 138, 146, 148, 151, 164, 167, 170, 179, 182, 194, 206, 224, 254, 258, 267, 278, 285, 294, 296, 299, 306, 307, 330, 347, 363, 367, 415, 418, 435, 436, 451, 453, 468, 484, 503, 509, 554, 597], "q = (0, 0, 1/2)": [26, 26, 35, 35, 60, 60, 68, 68, 74, 74, 87, 87, 106, 106, 127, 127, 133, 133, 154, 154, 171, 171, 179, 179, 213, 213, 224, 224, 258, 258, 270, 270, 274, 274, 294, 294, 311, 311, 353, 353, 366, 366, 375, 375, 436, 436, 451, 451, 482, 482, 527, 527, 556, 556], "q = (1, 0, 1/2)": [31, 31, 43, 43, 48, 48, 64, 64, 73, 73, 80, 80, 110, 110, 127, 127, 144, 144, 152, 152, 166, 166, 172, 172, 214, 214, 225, 225, 260, 260, 268, 268, 277, 277, 294, 294, 309, 309, 352, 352, 360, 360, 391, 391, 434, 434, 448, 448, 483, 483, 535, 535, 548, 548]}, "dispersion_cm-1": {"(ζ, 0, 0)": {"ζ = 0": [0, 0, 0, 41, 47, 59, 64, 65, 72, 83, 84, 96, 114, 122, 122, 135, 141, 141, 147, 148, 157, 162, 176, 184, 185, 199, 204, 222, 250, 255, 266, 277, 286, 286, 297, 297, 310, 313, 334, 348, 364, 364, 418, 418, 436, 441, 448, 453, 468, 500, 507, 522, 558, 569], "ζ = 1/2*": [-5, 27, 35, 39, 47, 50, 64, 66, 80, 80, 88, 102, 107, 110, 116, 136, 142, 144, 147, 152, 159, 170, 171, 180, 180, 195, 205, 225, 255, 258, 269, 280, 282, 291, 296, 302, 305, 308, 330, 349, 362, 372, 403, 422, 434, 436, 453, 454, 468, 497, 504, 514, 546, 592], "ζ = 1": [-21, 27, 28, 35, 51, 55, 63, 68, 68, 80, 84, 103, 108, 113, 118, 139, 140, 144, 145, 158, 164, 168, 170, 171, 191, 201, 201, 226, 249, 251, 267, 283, 288, 292, 294, 298, 304, 311, 334, 348, 357, 364, 367, 425, 433, 436, 454, 468, 473, 477, 504, 509, 541, 606]}, "(0, ζ, 0)": {"ζ = 0": [0, 0, 0, 45, 47, 59, 64, 65, 72, 83, 87, 95, 106, 122, 122, 133, 141, 145, 147, 154, 157, 162, 176, 185, 191, 199, 204, 223, 248, 255, 259, 285, 286, 289, 295, 297, 310, 313, 334, 350, 364, 364, 380, 418, 427, 436, 448, 454, 463, 468, 503, 507, 558, 610], "ζ = 1/2*": [-20, 17, 26, 43, 44, 56, 60, 67, 71, 82, 86, 100, 110, 117, 119, 138, 140, 142, 146, 157, 160, 162, 174, 180, 191, 200, 203, 224, 248, 253, 262, 284, 290, 290, 294, 297, 309, 310, 333, 348, 361, 363, 372, 423, 430, 437, 454, 461, 466, 471, 503, 508, 551, 609], "ζ = 3/4*": [-22, 22, 34, 35, 49, 53, 62, 68, 69, 80, 85, 102, 111, 112, 118, 140, 140, 142, 145, 158, 163, 165, 171, 176, 191, 201, 202, 225, 248, 252, 265, 283, 289, 292, 294, 298, 306, 310, 333, 347, 358, 363, 368, 425, 432, 436, 454, 467, 469, 475, 503, 508, 544, 607], "ζ = 1": [-21, 27, 28, 35, 51, 55, 63, 68, 68, 80, 84, 103, 108, 113, 118, 139, 140, 144, 145, 158, 164, 168, 170, 171, 191, 201, 201, 226, 249, 251, 267, 283, 288, 292, 294, 298, 304, 311, 334, 348, 357, 364, 367, 425, 433, 436, 454, 468, 473, 477, 504, 509, 541, 606]}, "(0, 0, ζ)": {"ζ = 0": [0, 0, 0, 41, 47, 59, 64, 65, 72, 83, 84, 97, 106, 122, 122, 135, 141, 141, 147, 148, 157, 176, 184, 185, 193, 199, 204, 222, 252, 255, 277, 283, 286, 286, 297, 298, 310, 313, 334, 348, 364, 364, 372, 418, 436, 442, 448, 453, 466, 468, 507, 541, 558, 569], "ζ = 1/4*": [7, 31, 36, 41, 50, 61, 64, 68, 73, 82, 87, 92, 107, 113, 115, 129, 138, 140, 145, 156, 164, 175, 177, 178, 201, 211, 218, 221, 254, 254, 271, 276, 279, 285, 296, 303, 307, 310, 343, 349, 364, 366, 375, 396, 436, 437, 448, 453, 474, 480, 511, 544, 545, 570], "ζ = 1/2": [26, 26, 35, 35, 60, 60, 68, 68, 74, 74, 87, 87, 106, 106, 127, 127, 133, 133, 154, 154, 171, 171, 179, 179, 213, 213, 224, 224, 258, 258, 270, 270, 274, 274, 294, 294, 311, 311, 353, 353, 366, 366, 375, 375, 436, 436, 451, 451, 482, 482, 527, 527, 556, 556]}}, "density_of_states": {"bin_width_cm-1": 40, "percent_of_modes": [6, 11, 10, 10, 9, 6, 8, 11, 5, 5, 5, 6, 4, 4, 1, 0], "percent_imaginary": 0.5}, "mean_frequency_cm-1": null, "zero_point_energy_meV_per_atom": null, "vibrational_entropy_J_per_K_mol_atoms": null, "isochoric_heat_capacity_J_per_K_mol_atoms": null}, "structure": {"cell": {"a": 10.128, "b": 12.084, "c": 5.522, "beta": 119.03}, "sites": [["Cr", "4e", 0, 0.0907, 0.25], ["Ge", "8f", 0.175, 0.3829, 0.6702], ["F", "8f", 0.1126, 0.0788, 0.0401], ["F", "8f", 0.1415, 0.4806, 0.0147], ["F", "8f", 0.2066, 0.1424, 0.5223]], "relaxed_in": "r²SCAN+U+rVV10 (U = 1 eV on Cr)", "starting_structure": "a calculated one from the Alexandria database"}, "ground_state": {"method": "r²SCAN+U+rVV10", "program": "our DFT code", "energy_above_hull_meV_per_atom": 202, "magnetic_order": "antiferromagnetic"}, "notes_on_the_results": {"notes": ["There are imaginary modes at 1 of the 6 wavevectors that were calculated. The lowest calculated mode is 21i cm⁻¹ at the zone-boundary point q = (1, 0, 0) ≡ (0, 1, 0). It has 47% of its kinetic energy on Ge, 37% on F and 16% on Cr. So the crystal would probably distort at 0 K, unless zero-point motion prevents it. Heat can make such a structure stable, which harmonic phonons can't show.", "The sums over the modes don't count as values, since they need every mode to be real. With every imaginary mode, which is 0.5% of all, taken as a real one of the same size, the sums over the zone give a mean frequency of 245 cm⁻¹, a zero-point energy of 45.5 meV per atom, and at 298 K an entropy of 29.7 and a heat capacity of 21.6 J/(K·mol of atoms). The lowest gap in the spectrum runs from 235 to 248 cm⁻¹.", "The forces are those of its calculated antiferromagnetic order at 0 K.", "The remaining notes are on the crystal's structure and ground state.", "Another structure of this formula, one from Alexandria in space group P-1, lies 71 meV per atom below the crystal."]}, "run_times": {"this_property": ["Our DFT code, r²SCAN+U+rVV10 single point, 125 runs (spin-polarised): from 22 s (36 atoms, 32 k-points) to 78 s (72 atoms, 16 k-points) on 16 vCPUs (AMD EPYC), summing to 1.8 h.", "Our DFT code, PBEsol+U single point, 2 runs (36 atoms, 16 k-points, spin-polarised): 31 to 33 s each on 4 vCPUs (AMD EPYC).", "Our DFT code, PBEsol+U search for the lowest filling of the orbitals (36 atoms, 6 k-points, spin-polarised, light settings): 20 s on 4 vCPUs (AMD EPYC).", "Our DFT code, PBEsol+U relaxation, 2 runs (36 atoms, spin-polarised): 36 s (60 k-points, 2 steps) and 45 s (16 k-points, 12 steps) on 16 vCPUs (AMD EPYC).", "Our DFT code, PBEsol+U single point with band energies, 2 runs (36 atoms, 60 k-points, spin-polarised): 49 s (bands at 21 k-points) and 72 s (bands at 63 k-points) on 16 vCPUs (AMD EPYC).", "Our DFT code, PBEsol+U DFPT permittivity and Born charges with their ground state (36 atoms, 36 k-points, further k-points of its own for the field's response, spin-polarised): 2.4 min on 16 vCPUs (AMD EPYC).", "phonopy, phonon spectrum and thermal properties from given force constants (18 atoms): 6 s on 4 vCPUs (AMD EPYC).", "phonopy, phonon density of states from given force constants (18 atoms): 3 s on 4 vCPUs (AMD EPYC).", "phonopy, phonon dispersion from given force constants (18 atoms): 2 s on 4 vCPUs (AMD EPYC).", "Together these used 30 vCPU-hours."]}}